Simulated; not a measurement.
{"formula": "Ni6Sb", "space_group": "R-3m", "property": "optical response and colour of a metal", "method": {"name": "r²SCAN", "program": "dft", "known_error": "In our tests on 21 metals, its reflectance near 633 nm missed the measured one by 4 percentage points in the median, but by 19 to 28 in copper, TiN and AuAl₂, and in an earlier test by 38 in VN."}, "notes": ["The spectrum is that of independent particles, without local fields or spin–orbit coupling. The free electrons' damping isn't calculated, but taken as 0.1 eV. The transitions between bands are smeared by 0.1 eV, and their lifetimes, which would smooth peaks and dips, are left out.", "A reflectance is a flat surface's at normal incidence, and the colour is that of its mirror reflection in daylight. They and ε are means over polarisations. The film is free-standing and has that mean ε, and the sunlight is AM1.5G. The sphere is far smaller than the wavelength, and a value for a range is a mean over photon energy.", "The lowest plasmon is taken as the first energy at which ε₁ rises through zero with an ε₂ under 2, or under 5 if that zero is sharp. The strongest peak of energy loss can lie far higher. Over 8 eV ε₁ often grazes zero, so the plasmon can be many eV wide, and another zero could have counted. Its energy hasn't been tested against measurement."], "caution": "The crystal's structure or ground state is in some doubt; see the notes after the results.", "values": {"unscreened_plasma_energy_of_free_electrons_eV": 3.83, "least_unscreened_plasma_energy_over_polarisations_eV": 2.87, "polarisation_of_plasmon_and_onset": "across c", "lowest_plasmon_eV": 15.03, "interband_onset_eV": null, "reflectance_percent": {"450 nm": 52, "550 nm": 56, "633 nm": 57, "650 nm": 57}, "permittivity_at_633_nm": {"ε1": -4.6, "ε2": 17}, "interband_ε2": {"0.5 eV": 108, "0.75 eV": 54, "1 eV": 37, "1.25 eV": 25, "1.5 eV": 19, "2 eV": 17, "3 eV": 9.2, "5 eV": 7.3}, "plasmonic_quality_−ε1/ε2_at_633_nm": 0.27, "colour_CIELAB": {"L*": 79, "a*": 0, "b*": 3, "C*": 3}, "sunlight_absorbed_by_an_opaque_piece_percent": 37, "daylight_through_a_10_nm_film_percent": 28, "width_of_hyperbolic_range_eV": 0.0, "absorption_of_a_small_sphere_in_water_um2_per_um3": {"400 to 700 nm": 21, "700 to 1350 nm": 5.6}, "mean_interband_ε2_from_800_to_2500_nm": 42}, "structure": {"cell": {"a": 4.033, "c": 17.427}, "sites": [["Ni", "6c", 0, 0, 0.1449], ["Ni", "6c", 0, 0, 0.2826], ["Ni", "6c", 0, 0, 0.4338], ["Sb", "3a", 0, 0, 0]], "relaxed_in": "r²SCAN", "starting_structure": "a calculated one from the Alexandria database"}, "ground_state": {"method": "r²SCAN", "program": "dft", "energy_above_hull_meV_per_atom": 115, "magnetic_order": "none", "kind_of_order_is_decided_in_this_method": false}, "notes_on_the_results": {"notes": ["The free electrons' plasma energy is 3.83 eV (4.2 across c and 2.9 along c). The plasmon is given for light polarised across c, where the crystal conducts best. That polarisation's ε₁ first rises through zero at 3.63 eV, but with an ε₂ of 7.0 that is too damped to count as a plasmon. The lowest zero that is sharp, or has little loss, is the plasmon at 15.03 eV.", "Up to 8 eV, the mean ε₂ of the transitions between bands has a local peak of 8.4 at 5.4 eV. For light polarised across c, the ε₂ of the transitions between bands is already over 1 at 0.3 eV, the lowest energy that is looked at, so no onset is given. A clear window, in which it stays under 1 just above the plasmon, is looked for only where the plasmon lies under 5 eV.", "The absorption of a small sphere of it in water has no strong, clear peak between 0.5 and 5 eV, but rises to 48 μm² per μm³ by 5 eV. The sphere's plasmon needs ε₁ near −3.5 and a small ε₂.", "From 6.21 eV to 6.64 eV, ε₁ is negative for one polarisation and positive for another, and that is the widest of several such stretches. But to count as hyperbolic it has to be larger in size than ε₂ in both, and no such range is 0.05 eV wide. Within that stretch it comes nearest at 6.54 eV, where ε is 0.73 + 6.9i across c and −0.65 + 6.4i along c.", "The remaining notes are on the crystal's structure and ground state.", "The magnetic order is undecided, since the lowest states are too close to rank with confidence."]}, "run_times": {"this_property": ["r²SCAN single point with independent-particle optics (7 atoms, 864 k-points, 121 bands, k·p interpolation between the k-points): 95 s on 4 vCPUs (AMD EPYC)."]}}